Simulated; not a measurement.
{"formula": "Ba4ScU3O12", "space_group": "C2/m", "property": "magnetic ground state among collinear orders", "method": {"name": "r²SCAN+U (U = 1 eV on uranium)", "program": "dft", "known_error": "On oxides and halides of Ce and uranium we have tested it on only two measured magnets, which are too few to give its error. Its competing phases and elements may have used any of our builds. Put on one zero, their energies agreed within 0.13 meV per atom in nine of ten, but about one magnetic run in fifty ended in another state."}, "notes": ["The moments are spins alone, and a site's is that within a sphere whose radius is about 0.4 of its atom's shortest bond.", "A label such as U3 counts that element's sites, in the structure's order.", "The values with spin–orbit coupling rest on a further run, with no atom moved and the spins started along c. All the others leave it out. A small change in an actinide's spin doesn't show that the coupling matters little.", "The moments on uranium are the spins alone, without the orbital moment, which opposes the spin and is usually as large or larger. The real moments on uranium, and their order, may be quite different, or they may vanish.", "In our tests on UO₂, CeO₂ and CeF₃, the gap in r²SCAN+U was about 1 to 3 eV too narrow (against the measured gaps in Chen and Kaltsoyannis, J. Phys. Chem. C 126, 11426, 2022; Lukens et al., Chemical Science, 2023; and Itoh et al., Journal of Luminescence, 2009).", "With spin–orbit coupling a gap in r²SCAN+U is usually too narrow, so it needn't be nearer the real one than the gap without.", "With a U, an order of the f orbitals can distort a crystal far more than it really does."], "caution": "Some of these results are doubtful; see the notes after them.", "values": {"magnetic_order": "ferromagnetic", "kind_of_order_is_decided_in_this_method": true, "net_moment_μB_per_formula_unit": 5.0, "magnetisation_T": 0.18, "site_moments_μB": {"U3": 1.61, "U4": 0.93, "U2": 1.6, "U1": 1.63, "O6": -0.03, "O5": -0.03, "O7": -0.03, "O1": -0.04}, "with_spin_orbit": {"sizes_of_spin_moments_μB": {"U": {"from": 0.87, "to": 1.53}}, "net_spin_moment_μB_per_formula_unit": 4.72}, "without_it_on_the_same_k_points": {"sizes_of_spin_moments_μB": {"U": {"from": 0.93, "to": 1.63}}, "net_spin_moment_μB_per_formula_unit": 5.0}}, "structure": {"cell": {"a": 12.382, "b": 12.275, "c": 8.654, "beta": 90.15}, "sites": [["Ba", "4i", 0.2479, 0, 0.2459], ["Ba", "4i", 0.2518, 0, 0.7495], ["Ba", "8j", 0.004, 0.25, 0.2484], ["Sc", "2a", 0, 0, 0], ["Sc", "2d", 0, 0.5, 0.5], ["U", "2b", 0, 0.5, 0], ["U", "2c", 0, 0, 0.5], ["U", "4e", 0.25, 0.25, 0], ["U", "4f", 0.25, 0.25, 0.5], ["O", "4i", 0.0315, 0, 0.7493], ["O", "4i", 0.4673, 0, 0.2572], ["O", "8j", 0.123, 0.1234, 0.034], ["O", "8j", 0.1258, 0.374, 0.4664], ["O", "8j", 0.1275, 0.3753, 0.0416], ["O", "8j", 0.1294, 0.1271, 0.4546], ["O", "8j", 0.2116, 0.2461, 0.74]], "relaxed_in": "r²SCAN+U (U = 1 eV on uranium)", "starting_structure": "a calculated one from the Alexandria database"}, "ground_state": {"method": "r²SCAN+U", "program": "dft", "energy_above_hull_meV_per_atom": 26}, "notes_on_the_results": {"notes": ["By their coarse meshes of k-points, the list's energies can be several meV off.", "The runs in the list of orders had another structure, spin state or filling of the orbitals than the ground state, so their energies don't measure the coupling of its spins.", "The crystal's relaxation began in space group Im-3m with 20 atoms in the primitive cell, and didn't keep that symmetry.", "The pairs that O bridges at over 140° are U–O–U at 4.33 Å (155°) and 4.36 Å (160 to 161°).", "This is the lowest state found from 18 collinear starts. The list's distances and energies, per U, are from rougher runs with fewer k-points, on one structure from earlier in the search, far from the final one. With the two compared states relaxed and with the full k-points, the best other state (spins opposed in none of the pairs at 4.33 Å and all at 4.36 Å) lies 2.9 meV per U higher. The list leaves out further states, from +28 up. In the list, the states at 0, +2.1, +4.7 and +30 are metals.", "Parallel spins gain 115 meV per U by a distortion that changes the crystal's symmetry, to which an opposed order led, and the comparison allows for that. Much of that gain may come from another filling of the f orbitals, and not from the atoms' moves.", "The electrons with a U may settle in several states, and this is the lowest that a search found in this cell. The orbitals with a U have less symmetry than the starting structure, and the atoms were free to follow.", "The ground state's band edges weren't searched for again with spin–orbit coupling, so its gap with that may be too wide."]}}